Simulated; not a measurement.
{"what": "One He atom of 25 eV hits bare W(100), along the normal, as an ion from a plasma would", "aimed_at": "point 8 of an evenly scattered sequence", "series": "Other records change one of the energy, the projectile, the angle, the aim and the surface.", "method": "Born–Oppenheimer dynamics on r²SCAN forces from plane-wave PAW DFT in VASP, at a cutoff of 400 eV, with the PAW files W_sv_GW and He_GW, one k-point off Γ, Gaussian smearing of 0.2 eV and no dipole correction. Our script moved the atoms by velocity Verlet, with a varying time step. The slab was relaxed in r²SCAN, to forces of 0.04 eV/Å, and starts at rest, with no thermal or zero-point motion. The He arrives as a neutral atom with 25 eV far from the surface, and stands for an ion that has been neutralised on its way in. The atoms at the slab's back are on weak springs, with friction and a mass of at least 16 daltons, so that they take up the shock as a deep solid would. Atoms over 3.6 Å to the side of the first contact have a weaker friction, which takes up what would have spread sideways, unless the projectile has touched them or they're off their sites. Spin-polarised states are tried as atoms come loose, but only for H and for those with two or more unpaired electrons when free, and not always for fast ones, which can be taken out from 1 Å beyond a bond's length. If a trial's state is lower, and the atom or group that gains the moment is loose, that gets the difference back as motion, having been pulled back by too high a state. Otherwise the difference is lost. Whatever comes clear of the slab is taken out of the cell, and its energy is corrected for the rest of its way by calculating it and the slab apart. The run ends 60 fs after the last atom had 1 eV or was on its way out, or at a limit of time or steps. It goes on for up to 510 fs after the hardest collision while a halogen, or a projectile heavier than He, is driven in and most of the energy is potential, since it may then rebound. If a bond has changed, an atom other than H is over 2 Å from its place, or the slab has gained or lost an atom, it's then relaxed with its back held, which is a sudden quench.", "surface": "The slab was cut from the bulk crystal, with 7 atomic layers. The lowest 2 are held at the bulk's places. The cell is narrower than the usual one, in which the electrons converged too slowly. That should matter little, since He of this energy hardly moves W. For this impact it was thickened by 1.6 Å of its crystal. The cell is W₆₄, over 80 Å², and 11.1 Å thick. Here only 8 atoms count as its back, and the rest are free. In r²SCAN its top layer relaxed into the c(2×2) zigzag, with its atoms 0.28 Å to either side of their ideal places.", "known_errors": "This is one trajectory, and no yield or mean. The first collision changes smoothly with the aim and the energy, but what leaves and what damage stays can change wholly with a shift of a few tenths of an Å, as a real surface's vibrations would bring. The surface is undamaged, where one under a plasma is soon disordered. The electrons stay in their ground state, so an ion's neutralisation energy and any heating of the electrons are left out. Along the part of its path that lies no more than 1 Å outside the slab, Lindhard and Scharff's formula puts the projectile's loss to them at 1.1 eV (4% of its energy), which is only a rough guide for so slow an atom. The usual cells' sizes and frictions were tested with the learned potential NEP89 and a ZBL repulsion, on 780 impacts of Ar at 25 to 75 eV on 13 surfaces, against cells of about 800 to 1,500 atoms, which for the amorphous ones were wider but no deeper. The projectile's fate was the same in 97%, and the energy that it kept differed by a mean 0.4% of the impact's. Where either cell lost an atom off its top, both lost as many in about 70%. The counts of broken bonds differed by 28% of their mean. In r²SCAN this method passed our check against measured scattering and trapping of noble gases on Pt and W, which doesn't test damage or sputtering. For Xe of 4 to 14 eV on Pt(111), the 89 of 96 trajectories that left at the measured angles lost a mean 47% of their energy, against 53% measured at 800 K (Rettner, Barker and Bethune, Phys. Rev. Lett. 67, 2183 (1991), read off a later replot). Their mean error was 11% of the loss, and 34% of its larger changes, of which 94% had the right sign. That met the mark that we had set beforehand. Of He atoms of 8, 15 and 25 eV on W(100), in a narrower cell of 64 atoms with the c(2×2) reconstruction, 0 of 32, 4 of 32, 9 of 32 weren't reflected, which a thin slab and a short run overstate, against 1%, 6%, 20% measured (van Gorkum and Kornelsen, Radiat. Eff. 52, 25 (1980)). That met the mark that we had set beforehand.", "depths": "Depths count down from the host's top, which is the highest atom of its own elements in the slab at rest, outside any loose molecule, and are negative above that. Bonds are judged by distance.", "first_atoms_near_the_line_of_flight_in_r²SCAN": [{"atom": "W", "depth_Å": 1.5, "off_the_line_by_Å": 0.19, "bonded_to": "13 W", "its_shortest_bond_Å": 2.49, "Bader_charge_e": 0.07}, {"atom": "W", "depth_Å": 4.66, "off_the_line_by_Å": 0.21, "bonded_to": "14 W", "its_shortest_bond_Å": 2.72, "Bader_charge_e": 0.03}, {"atom": "W", "depth_Å": 7.81, "off_the_line_by_Å": 0.22, "bonded_to": "14 W", "its_shortest_bond_Å": 2.71, "Bader_charge_e": 0.04}, {"atom": "W", "depth_Å": 10.85, "off_the_line_by_Å": 0.22, "bonded_to": "9 W", "its_shortest_bond_Å": 2.63, "Bader_charge_e": -0.16}], "outcome_in_r²SCAN": "The He is reflected, and keeps 23.20 eV (92.8% of its energy). Nothing else leaves within 96 fs. No bond is left broken or new.", "the_trajectory_in_r²SCAN": {"fs": 96, "steps": 84, "the_projectile's_greatest_depth_Å": 0.53, "its_closest_approaches_Å": {"W": 1.01}, "what_came_clear": [{"what": "He", "through": "the top", "clear_after_fs": 26, "kinetic_energy_far_away_eV": 23.2, "degrees_from_the_normal": 29, "turned_by_degrees": 151, "cost_of_the_rest_of_its_way_when_taken_out_eV": 0.02}], "greatest_kinetic_energy_of_one_of_the_slab's_atoms_eV": {"W": {"in_the_trajectory": 1.73, "from_a_head-on_collision_of_two_free_atoms": 2.09}}, "where_the_energy_is_at_the_end_eV": {"the_motion_of_all_that_left": 23.2, "the_motion_of_all_that_stayed": 0.93, "potential_energy": 0.9, "taken_up_by_friction": 0.01, "lost_by_the_total's_error": -0.04}, "some_steps": {"columns": ["fs", "the projectile's depth, Å", "its kinetic energy, eV", "its nearest atom, Å", "the slab's kinetic energy, eV", "the potential energy, eV"], "rows": [[0.4, -2.82, 24.89, "W 3.52", 0.0, 0.11], [2.3, -2.17, 24.64, "W 3.02", 0.0, 0.36], [4.1, -1.52, 24.03, "W 2.59", 0.0, 0.98], [6.1, -0.87, 22.76, "W 2.28", 0.0, 2.24], [8.1, -0.23, 20.9, "W 1.73", 0.0, 4.1], [10.3, 0.41, 9.6, "W 1.12", 0.08, 15.23], [11.1, 0.53, 1.43, "W 1.01", 0.38, 23.41], [13.7, 0.13, 18.19, "W 1.51", 1.66, 5.23], [17.8, -0.99, 22.02, "W 2.01", 1.76, 1.35], [19.8, -1.56, 22.69, "W 2.27", 1.72, 0.71], [21.8, -2.13, 22.99, "W 2.67", 1.67, 0.45], [25.6, -3.26, 23.21, "W 3.69", 1.53, 0.36], [66.0, null, null, null, 0.37, 1.47]]}}, "the_hardest_collision": {"about": "The step with the greatest force on the projectile, before anything had left. Its potential energy counts from the slab at rest and the projectile far away, and is a single point in each method on r²SCAN's structures. ", "fs": 11.1, "depth_Å": 0.53, "nearest_atom": "W", "distance_Å": 1.01, "r²SCAN_force_eV_per_Å": 98.5, "the_projectile's_kinetic_energy_eV": 1.43, "potential_energy_eV": {"r²SCAN": 23.4, "r²SCAN+rVV10": 23.36, "PBEsol": 22.85, "RPBE": 23.84}, "the_methods'_spread": "0.99 eV, which is 4% of the impact's energy"}, "starting_structure": {"about": "36 atoms at and beneath the first contact, relaxed in r²SCAN. All places are in Cartesian Å, with x and y from the aim, and z from the host's top. The line of flight crosses x = y = 0 at z = 2.00.", "cell": [[0.0, 8.942, 0.0], [-8.942, -4.471, 0.0], [0.0, 0.0, 25.1]], "atoms": ["W 0.15 -2.09 0.00", "W -2.06 -0.41 0.00", "W 0.15 2.38 0.00", "W 2.41 -0.41 0.00", "W -2.06 4.05 0.00", "W 2.41 4.06 0.00", "W -4.32 -2.09 0.00", "W -4.32 2.38 0.00", "W 0.16 -0.10 -1.50", "W -2.07 2.06 -1.50", "W 2.40 2.06 -1.50", "W -2.07 -2.41 -1.50", "W 2.40 -2.41 -1.50", "W -4.31 -0.09 -1.50", "W 0.16 4.37 -1.50", "W 4.63 -0.09 -1.50", "W -2.07 -0.15 -3.10", "W 0.17 2.12 -3.10", "W 0.17 -2.35 -3.10", "W 2.40 -0.15 -3.10", "W -2.07 4.32 -3.10", "W -4.31 2.12 -3.10", "W -4.31 -2.35 -3.10", "W 2.40 4.32 -3.10", "W 0.17 -0.13 -4.66", "W -2.06 2.10 -4.66", "W -2.06 -2.37 -4.66", "W 2.41 2.10 -4.66", "W 2.41 -2.37 -4.66", "W -4.30 -0.13 -4.66", "W 0.17 4.34 -4.66", "W 4.64 -0.13 -4.66", "W -2.06 -0.13 -6.27", "W 0.17 2.11 -6.27", "W 0.17 -2.36 -6.27", "W 2.41 -0.13 -6.27"]}, "run_times": ["r²SCAN relaxation in VASP, 3 runs (64 atoms): 2,251 to 3,655 s each on 32 vCPUs (AMD EPYC).", "single points of a free atom or molecule in VASP, in several spin states (r²SCAN) (1 atoms): 33 s on 16 vCPUs (AMD EPYC).", "a leg of a r²SCAN trajectory in VASP (65 atoms): 7,125 s on 32 vCPUs (Intel Xeon).", "single points in VASP (r²SCAN, r²SCAN+rVV10, PBEsol, RPBE), 2 runs (64 to 65 atoms): 1,292 to 1,770 s each on 32 vCPUs (AMD EPYC, Intel Xeon).", "single points of a free atom or molecule in VASP, in several spin states (r²SCAN, r²SCAN+rVV10, PBEsol, RPBE) (1 atoms): 79 s on 16 vCPUs (AMD EPYC).", "r²SCAN single point in VASP, with Bader's charges by critic2 (64 atoms): 726 s on 32 vCPUs (Intel Xeon)."]}